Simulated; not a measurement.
{"formula": "ZrGeF6", "space_group": "Fm-3m", "property": "electric field gradients and quadrupole couplings", "method": {"name": "r²SCAN", "program": "dft", "known_error": "In our tests on 74 crystals, 83 quadrupole couplings of various elements lay typically 10% from the measured ones, and within 25% four times in five, though small ones can be far off."}, "notes": ["The gradients are for atoms at rest. Vzz is the tensor's principal value of largest size.", "The remaining notes are on the crystal's structure and ground state.", "The gap of a halide in r²SCAN is typically 25 to 35% too narrow, by our tests."], "caution": "The crystal's structure or ground state is in some doubt; see the notes after the results.", "structure": {"cell": {"a": 8.504}, "sites": [["Zr", "4a", 0, 0, 0], ["Ge", "4b", 0.5, 0.5, 0.5], ["F", "24e", 0.2371, 0, 0]], "relaxed_in": "r²SCAN", "starting_structure": "a calculated one from the Alexandria database"}, "values": {"sites": {"Zr": {"Vzz_1e21_V_per_m2": 0.0}, "Ge": {"Vzz_1e21_V_per_m2": 0.0}, "F": {"Vzz_1e21_V_per_m2": 6.45, "asymmetry": 0.0, "Vzz_axis": "along ⟨100⟩ (along its bonds to Ge and Zr)"}}}, "ground_state": {"method": "r²SCAN", "program": "dft", "energy_above_hull_meV_per_atom": 119, "magnetic_order": "none"}, "notes_on_the_results": {"notes": ["Among the atoms of F, Vzz lies along 3 different directions.", "By Löwdin's projections, F's p orbital along the axis of Vzz holds 1.78 electrons, and the two across it 1.90 each on average. These counts move charge from anions to cations, so they compare only between sites with like neighbours, and to about 0.03 electron. In our tests an imbalance of under 0.2 electron followed the gradient poorly.", "The remaining notes are on the crystal's structure and ground state.", "Another structure of this formula, one built by analogy with a form of ZrSnF₆, in space group P2/c, lies 106 meV per atom below the crystal."]}, "run_times": {"this_property": ["r²SCAN single point with electric field gradients (8 atoms, 6×6×6 k-mesh): 4 s on 4 vCPUs (AMD EPYC).", "r²SCAN single point (8 atoms, 6×6×6 k-mesh): 4 s on 4 vCPUs (AMD EPYC).", "Together these used 32 vCPU-seconds."]}}